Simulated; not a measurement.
{"material": "amorphous SiO₂/largely crystalline HfO₂ with an oxide layer of 75% Lu and 25% Ba", "family": "dipole layers between amorphous silica and largely crystalline hafnia", "design": {"dopant": "Lu", "codopant": "Ba", "share": 25}, "added_cations_1e14_per_cm2": {"Ba": 1.81, "Lu": 5.44}, "method": "Learned potentials made this structure. NEP89 quenched the two films, and PET-MAD relaxed them, and then, with every mass set to 25 u, melted the middle of the stack at 5000 K, held it at 3200 K for 4.5 ps, cooled it to 1400 K in 9 ps and then to 100 K, and relaxed it. r²SCAN at 500 eV (PAW, Γ point, dipole correction) then relaxed it for up to 12 steps, towards 0.12 eV/Å. Atoms tagged 0 stayed where the potentials put them, and those tagged 2 moved as one body. The undoped stacks' and crystalline oxides' values were calculated beforehand in the DFT code, with the same PAW files. A threshold shift is the vacuum step of a blank, which is the same stack with a layer of HfO₂, less this stack's.", "check_against_measurements": "This method missed its check: for six elements, differences between mean shifts were 0.32 V off, where 0.25 was allowed and predicting no change gives 0.44. That supports a large change's direction, and not its size. The other quantities are unchecked. No measured shift was compared for Ba. No measured shift was compared for Lu.", "limits": "There is no silicon channel, gate metal or fixed charge, and the layer was put at the interface by hand. The potentials have no explicit long-range electrostatics. PET-MAD's energies favour large dipoles more than r²SCAN's do, so it probably exaggerates differences between layers. The slab's free faces can set its gap. The melt's height is fixed by an assumed volume for each oxide, which the added thickness mostly repeats.", "note": "This is one small glass. Its step scatters from glass to glass by 0.6 to 1.2 V, depending on the layer, so only the mean of many is a prediction. A state's shares are as the DFT code divides it among the atoms, and another division would give other shares.", "zero_of_the_shifts": "The blank only adds HfO₂ to HfO₂, which should shift nothing, yet its vacuum step lies 0.26 ± 0.05 V from that of the stack with no layer, for an unknown cause. So the zero of these shifts is unsure by about that much, and those from the blank were mostly more negative than the measured ones.", "threshold_shift_of_all_cells_V": {"mean": -0.548, "standard_error": 0.073, "cells": 128, "mean_from_the_stack_with_no_layer": -0.284}, "r2SCAN": {"vacuum_step_hafnia_less_silica_eV": -2.699, "slab_gap_eV": 3.552, "highest_filled_state_shares": {"O": 0.95, "Si": 0.05, "Hf": 0.0, "Ba": 0.0, "Lu": 0.0}, "lowest_empty_state_shares": {"O": 0.4, "Si": 0.0, "Hf": 0.6, "Ba": 0.0, "Lu": 0.0}, "threshold_shift_V": 1.019, "largest_force_left_eV_per_angstrom": 0.115, "dopants": {"Ba": {"effective_coordination_number": 5.08, "oxygen_bond_angstrom": 2.748, "share_of_its_oxygens_on_Si": 0.85, "share_of_its_oxygens_on_Hf": 0.15}, "Lu": {"effective_coordination_number": 5.34, "oxygen_bond_angstrom": 2.214, "share_of_its_oxygens_on_Si": 0.38, "share_of_its_oxygens_on_Hf": 0.69}}, "Si_O_Si_bridges": 42, "oxygens_on_one_Si": 13, "O_O_bonds": 0}, "structure_from_the_learned_potentials": {"cell_angstrom": [10.5, 10.5, 29.0], "elements": "O O Si O O Si O Si Si O O O Si O O O O O O O O O O Si O O O O O Si Si O Si Si O O O O Si O O O O Si Si O Si Si Si O O Si Si O Si O O O Si O O O Si O Si O O Si O O O Si O O Hf O O O Hf O Hf O O O O O O Hf O O Hf O O O O O Hf O Hf O Hf O Hf O Hf Hf O Hf Hf Hf O Hf O O Hf O O Hf O Hf O Hf O O O O O O O O Hf Hf O Hf O O O O Hf O Hf O O O O Ba Lu Ba O Lu Lu O O O Lu O O O Lu O O O Lu", "tags": "1011100100000111101111000110011001011110001000101000001011010010000110101212212112111221121111211222112222122221212121221122122111121112222112121111111111111111111", "positions_angstrom": [[6.632, 7.315, 11.094], [4.267, 9.809, 8.622], [3.172, 1.882, 11.313], [2.098, 3.334, 15.827], [3.817, 1.435, 12.706], [1.011, 0.326, 6.575], [6.202, 9.382, 6.702], [6.895, 0.055, 11.498], [4.406, 6.244, 7.043], [1.91, 1.123, 5.473], [3.037, 5.492, 7.434], [6.726, 3.792, 5.014], [10.164, 8.204, 6.462], [1.119, 6.569, 9.83], [1.875, 2.94, 11.641], [2.105, 8.771, 10.004], [8.536, 3.52, 11.492], [7.624, 4.59, 7.432], [2.719, 5.495, 11.264], [7.15, 0.496, 13.011], [3.768, 9.01, 15.074], [2.781, 0.753, 10.239], [8.337, 10.475, 7.692], [10.288, 6.881, 9.003], [7.386, 8.302, 8.74], [1.823, 3.982, 9.151], [8.08, 9.471, 11.042], [5.408, 3.419, 7.295], [9.9, 5.67, 7.997], [2.303, 7.253, 10.801], [5.222, 7.991, 11.593], [10.489, 1.35, 7.28], [3.357, 1.663, 6.0], [2.549, 4.069, 10.577], [8.288, 2.269, 6.36], [8.335, 2.721, 18.103], [4.961, 7.523, 13.143], [0.804, 8.08, 14.728], [7.827, 8.03, 10.254], [9.252, 4.658, 5.51], [2.946, 2.609, 7.281], [0.332, 9.541, 5.849], [3.979, 7.497, 10.755], [2.288, 4.052, 7.609], [7.985, 3.82, 6.042], [8.599, 2.178, 8.996], [7.759, 2.772, 10.292], [4.647, 9.438, 7.081], [2.731, 9.995, 9.199], [0.233, 6.815, 5.827], [1.908, 10.267, 7.799], [6.268, 4.406, 8.285], [8.918, 1.454, 7.598], [4.84, 5.424, 5.678], [5.059, 8.127, 14.648], [10.433, 8.205, 8.076], [1.682, 7.6, 12.303], [6.642, 3.84, 9.723], [7.622, 9.087, 7.355], [9.122, 7.085, 10.144], [4.16, 0.255, 6.228], [5.475, 5.844, 8.252], [1.77, 2.232, 16.876], [4.175, 7.852, 6.834], [10.364, 5.351, 6.465], [8.543, 8.26, 6.302], [1.026, 4.237, 6.608], [0.637, 7.051, 13.435], [9.559, 7.128, 12.933], [4.233, 2.712, 5.084], [6.874, 1.399, 10.629], [5.255, 3.833, 5.699], [0.366, 4.115, 20.316], [6.703, 0.709, 23.926], [9.621, 4.229, 18.724], [6.706, 4.208, 23.936], [1.452, 0.707, 23.927], [8.14, 0.749, 16.346], [2.748, 9.449, 23.557], [8.305, 5.697, 18.114], [6.993, 5.938, 19.894], [9.473, 2.456, 22.167], [5.35, 0.629, 16.558], [3.189, 9.355, 18.098], [5.958, 2.454, 14.705], [9.145, 7.708, 23.978], [6.751, 5.955, 21.974], [6.649, 2.261, 16.478], [5.639, 4.267, 20.239], [6.748, 9.458, 21.969], [9.48, 7.627, 18.36], [8.467, 9.473, 18.371], [2.839, 4.122, 19.84], [5.618, 7.695, 20.396], [6.752, 2.465, 21.972], [2.869, 7.747, 20.169], [1.821, 2.375, 19.877], [1.5, 5.953, 21.974], [2.75, 2.452, 23.56], [6.704, 7.71, 23.928], [7.143, 9.508, 19.963], [8.138, 0.829, 19.959], [7.999, 9.455, 23.553], [4.22, 9.451, 22.167], [0.086, 0.706, 22.453], [8.0, 2.454, 23.557], [5.622, 0.63, 20.302], [8.0, 5.955, 23.559], [2.749, 5.95, 23.562], [0.085, 7.705, 22.453], [3.893, 7.702, 23.984], [4.342, 7.701, 18.793], [3.898, 4.201, 23.986], [3.037, 2.135, 17.972], [5.334, 7.703, 22.456], [8.207, 4.226, 20.19], [4.222, 5.953, 22.174], [4.46, 0.594, 18.563], [1.452, 7.702, 23.929], [0.089, 4.206, 22.457], [2.936, 0.634, 19.994], [1.633, 9.396, 19.769], [9.144, 0.703, 23.978], [9.471, 9.457, 22.161], [5.469, 6.964, 15.697], [3.892, 0.697, 23.98], [1.502, 2.462, 21.973], [0.33, 7.751, 20.26], [0.586, 2.67, 18.073], [0.397, 0.679, 20.083], [1.773, 5.95, 19.802], [5.339, 4.205, 22.46], [6.085, 4.23, 16.769], [7.04, 2.514, 19.899], [8.298, 7.699, 16.55], [4.225, 2.455, 22.173], [1.498, 9.453, 21.97], [9.148, 4.204, 23.98], [5.334, 0.703, 22.454], [8.155, 7.623, 19.945], [7.124, 5.908, 16.293], [1.455, 4.205, 23.935], [0.313, 5.917, 18.367], [9.472, 5.955, 22.17], [1.27, 0.751, 16.417], [8.95, 9.383, 13.864], [1.921, 9.216, 16.175], [3.129, 4.275, 13.801], [5.761, 6.255, 18.322], [4.487, 4.347, 18.349], [7.008, 9.491, 16.681], [8.059, 5.148, 14.78], [5.505, 9.633, 11.535], [3.166, 6.134, 18.247], [5.26, 0.65, 14.058], [5.762, 9.335, 18.433], [0.54, 9.007, 17.985], [5.652, 2.325, 18.415], [9.53, 0.807, 18.187], [0.722, 5.429, 13.666], [6.316, 9.183, 14.668], [3.948, 3.157, 10.565], [9.154, 5.002, 13.015]]}, "structure_after_r2SCAN": {"cell_angstrom": [10.5, 10.5, 29.0], "elements": "O O Si O O Si O Si Si O O O Si O O O O O O O O O O Si O O O O O Si Si O Si Si O O O O Si O O O O Si Si O Si Si Si O O Si Si O Si O O O Si O O O Si O Si O O Si O O O Si O O Hf O O O Hf O Hf O O O O O O Hf O O Hf O O O O O Hf O Hf O Hf O Hf O Hf Hf O Hf Hf Hf O Hf O O Hf O O Hf O Hf O Hf O O O O O O O O Hf Hf O Hf O O O O Hf O Hf O O O O Ba Lu Ba O Lu Lu O O O Lu O O O Lu O O O Lu", "tags": "1011100100000111101111000110011001011110001000101000001011010010000110101212212112111221121111211222112222122221212121221122122111121112222112121111111111111111111", "positions_angstrom": [[6.642, 7.19, 11.004], [4.267, 9.809, 8.622], [3.09, 1.792, 11.322], [2.229, 3.043, 15.614], [3.689, 1.25, 12.699], [1.011, 0.326, 6.575], [6.202, 9.382, 6.702], [6.848, -0.047, 11.439], [4.406, 6.244, 7.043], [1.91, 1.123, 5.473], [3.037, 5.492, 7.434], [6.726, 3.792, 5.014], [10.164, 8.204, 6.462], [1.132, 6.524, 9.783], [1.81, 2.873, 11.628], [2.11, 8.735, 9.996], [8.493, 3.348, 11.473], [7.624, 4.59, 7.432], [2.721, 5.428, 11.243], [7.121, 0.394, 12.946], [3.907, 8.794, 14.854], [2.696, 0.724, 10.206], [8.337, 10.475, 7.692], [10.288, 6.881, 9.003], [7.386, 8.302, 8.74], [1.83, 3.936, 9.15], [8.065, 9.393, 11.018], [5.408, 3.419, 7.295], [9.9, 5.67, 7.997], [2.315, 7.187, 10.741], [5.214, 7.821, 11.477], [10.489, 1.35, 7.28], [3.357, 1.663, 6.0], [2.532, 3.996, 10.582], [8.288, 2.269, 6.36], [8.495, 2.346, 17.863], [4.932, 7.206, 12.975], [0.855, 7.88, 14.66], [7.83, 7.96, 10.223], [9.252, 4.658, 5.51], [2.946, 2.609, 7.281], [0.332, 9.541, 5.849], [3.986, 7.39, 10.588], [2.288, 4.052, 7.609], [7.985, 3.82, 6.042], [8.599, 2.178, 8.996], [7.685, 2.676, 10.255], [4.647, 9.438, 7.081], [2.72, 9.961, 9.181], [0.233, 6.815, 5.827], [1.908, 10.267, 7.799], [6.268, 4.406, 8.285], [8.918, 1.454, 7.598], [4.84, 5.424, 5.678], [5.163, 7.836, 14.451], [10.433, 8.205, 8.076], [1.698, 7.534, 12.246], [6.598, 3.788, 9.719], [7.622, 9.087, 7.355], [9.137, 7.042, 10.149], [4.16, 0.255, 6.228], [5.475, 5.844, 8.252], [1.899, 1.919, 16.636], [4.175, 7.852, 6.834], [10.364, 5.351, 6.465], [8.543, 8.26, 6.302], [1.026, 4.237, 6.608], [0.667, 6.9, 13.346], [9.587, 7.033, 12.89], [4.233, 2.712, 5.084], [6.803, 1.283, 10.545], [5.255, 3.833, 5.699], [0.518, 3.73, 20.066], [6.87, 0.3, 23.662], [9.764, 3.854, 18.48], [6.873, 3.799, 23.672], [1.619, 0.298, 23.663], [8.282, 0.414, 16.048], [2.914, 9.04, 23.294], [8.441, 5.305, 17.885], [7.151, 5.546, 19.638], [9.64, 2.047, 21.903], [5.495, 0.23, 16.331], [3.338, 8.976, 17.863], [5.789, 2.176, 14.587], [9.312, 7.299, 23.715], [6.918, 5.546, 21.711], [6.744, 1.911, 16.215], [5.802, 3.87, 19.984], [6.915, 9.049, 21.705], [9.616, 7.248, 18.083], [8.635, 9.114, 18.104], [2.988, 3.717, 19.603], [5.77, 7.284, 20.136], [6.919, 2.056, 21.709], [3.03, 7.348, 19.908], [1.978, 1.978, 19.624], [1.667, 5.544, 21.711], [2.917, 2.043, 23.296], [6.871, 7.301, 23.664], [7.308, 9.122, 19.691], [8.292, 0.447, 19.7], [8.166, 9.046, 23.289], [4.387, 9.042, 21.903], [0.253, 0.297, 22.189], [8.167, 2.045, 23.293], [5.781, 0.216, 20.045], [8.167, 5.546, 23.296], [2.916, 5.541, 23.298], [0.252, 7.296, 22.19], [4.06, 7.293, 23.721], [4.492, 7.305, 18.531], [4.065, 3.792, 23.723], [3.179, 1.731, 17.7], [5.501, 7.294, 22.193], [8.37, 3.836, 19.963], [4.389, 5.544, 21.91], [4.622, 0.193, 18.312], [1.618, 7.293, 23.666], [0.256, 3.797, 22.193], [3.099, 0.25, 19.748], [1.789, 9.005, 19.524], [9.311, 0.294, 23.714], [9.638, 9.048, 21.897], [5.51, 6.671, 15.529], [4.059, 0.288, 23.716], [1.669, 2.053, 21.71], [0.494, 7.352, 20.013], [0.743, 2.324, 17.842], [0.554, 0.287, 19.833], [1.918, 5.556, 19.533], [5.506, 3.796, 22.197], [6.241, 3.861, 16.592], [7.214, 2.128, 19.634], [8.381, 7.309, 16.371], [4.392, 2.046, 21.909], [1.665, 9.044, 21.707], [9.315, 3.795, 23.717], [5.501, 0.294, 22.191], [8.312, 7.239, 19.674], [7.197, 5.582, 16.112], [1.622, 3.796, 23.671], [0.454, 5.54, 18.116], [9.639, 5.546, 21.907], [1.332, 0.463, 16.166], [9.209, 9.495, 13.542], [2.05, 8.961, 15.983], [3.321, 4.171, 13.696], [5.903, 5.864, 18.075], [4.624, 3.938, 18.117], [7.166, 9.139, 16.398], [8.126, 4.801, 14.624], [5.481, 9.479, 11.536], [3.309, 5.729, 17.998], [5.174, 0.32, 13.927], [5.92, 8.929, 18.174], [0.691, 8.651, 17.759], [5.803, 1.922, 18.169], [9.689, 0.445, 17.908], [0.786, 5.286, 13.54], [6.452, 8.831, 14.4], [3.925, 3.073, 10.651], [9.214, 4.871, 12.862]]}, "run_times": ["melt and quench of 2 cells with the learned potential PET-MAD, 64 runs (163 atoms): 1,997 to 6,034 s each on 4 vCPUs (AMD EPYC, Intel Xeon).", "r²SCAN relaxation, 128 runs (163 atoms): 150 to 2,032 s each on 16 vCPUs (AMD EPYC, Intel Xeon).", "HSE06 single point, 4 runs (163 atoms): 460 to 1,134 s each on 16 vCPUs (AMD EPYC, Intel Xeon)."]}